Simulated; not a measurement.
{"formula": "CeOs2", "space_group": "Fd-3m", "property": "relaxed structure and formation energy", "method": {"name": "r²SCAN", "program": "our DFT code", "known_error": "On alloys and other crystals with few anions or none in our tests, it missed measured formation enthalpies by 0.05 eV per atom and volumes by 1.5% on average."}, "notes": ["A learned potential took the relaxation's first steps, and DFT finished it. No distortion of lower symmetry was looked for, except any that an order of spins or orbitals brings, so the crystal may be unstable against one.", "The hull is built from a list of measured and predicted phases of these elements, in the same method. Most of those were relaxed by a learned potential and then loosely by DFT, which in a few left the potential's cell as it was.", "In our tests the cohesive energies of 22 transition metals missed by 0.4 eV per atom on average, and a compound carries its elements' errors in proportion.", "The states at the Fermi level are averaged over about 0.1 eV.", "The formation energy is relative to fcc Ce and hcp Os.", "A real form can lie above another if it is made at high pressure or temperature. DFT can also misrank two forms, as r²SCAN puts rutile above anatase, and hcp Co above bcc.", "r²SCAN leaves the 4f electron of trivalent Ce at the Fermi level, which can make an insulator a metal. A partly filled 4f shell has several states in r²SCAN, and a calculation can end in one that is up to 0.1 eV per atom above the lowest."], "structure": {"origin_choice": 2, "cell": {"a": 7.591}, "sites": [["Ce", "8a", 0.125, 0.125, 0.125], ["Os", "16d", 0.5, 0.5, 0.5]], "relaxed_in": "r²SCAN", "before_relaxation": {"source": "a measured one from the Crystallography Open Database", "space_group": "Fd-3m", "origin_choice": 2, "cell": {"a": 7.576}, "sites": [["Ce", "8a", 0.125, 0.125, 0.125], ["Os", "16d", 0.5, 0.5, 0.5]]}}, "values": {"formation_energy_eV_per_atom": -0.226, "energy_above_hull_meV_per_atom": 15, "cohesive_energy_eV_per_atom": 6.96, "band_gap_eV": 0.0, "states_at_fermi_level_per_eV_per_atom": 0.9, "unenhanced_sommerfeld_coefficient_mJ_per_K2_per_mol_of_atoms": 2.12, "density_g_per_cm3": 15.81, "volume_Å3_per_atom": 18.23, "magnetic_order": "none", "formation_energy_with_spin_orbit_eV_per_atom": -0.252, "band_gap_with_spin_orbit_eV": 0.0, "states_at_fermi_level_with_spin_orbit_per_eV_per_atom": null, "dimensions_of_bonding": 3, "is_polar": false, "nearest_neighbours_Å": {"Os–Os": 2.68, "Ce–Os": 3.15}, "neighbours": {"Ce": "12 Os at 3.15 Å and 4 Ce at 3.29 Å", "Os": "6 Os at 2.68 Å and 6 Ce at 3.15 Å [icosahedron]"}, "lowest_mixture_of_other_formulas": [{"formula": "Ce4Os3", "space_group": "C2/m", "share_of_atoms": 0.583, "formation_energy_eV_per_atom": -0.225, "structure_is_by_analogy": true}, {"formula": "Os", "share_of_atoms": 0.417}], "energy_above_that_mixture_meV_per_atom": -94}, "measured": ["Measured at an unlisted temperature: a = 7.576 Å (Cannon et al., Journal of the Less-Common Metals 29, 141, 1972; COD 1524182). The relaxed volume is 0.6% larger.", "Measured: Sommerfeld coefficient 8 mJ/(K²·mol of atoms) (MgCu2 type).", "Measured: Sommerfeld coefficient 8 mJ/(K²·mol of atoms) (MgCu2 type, high-temperature extrapolation, specific heat).", "Measured: band gap 0 eV (C15 (MgCu2 type), a metal, no gap)."], "notes_on_the_results": {"notes": ["The values with spin–orbit coupling rest on a further run, with no atom moved. All the others leave it out. In our tests on six compounds, our DFT code and VASP differed by 0.01 eV per atom on average in the coupling's effect on the formation energy. The states vary steeply with energy near the Fermi level, so their average can be far from the density at that level itself.", "The crystal lies 15 meV per atom above another structure of this formula, one from the Materials Project in space group P6_3/mmc. That structure has a formation energy of −0.240 eV per atom and 18.2 Å³ per atom, and is listed with 12 atoms in its primitive cell. On its own mesh of k-points, that structure's gap is zero in r²SCAN. The Materials Project or the COD lists a sample in that space group.", "The relaxed crystal is itself among the listed phases, one from the Materials Project, and the Materials Project or the COD lists a sample in its space group.", "No lower state came from starting with parallel or opposed spins."]}, "run_times": {"relaxation_and_ground_state": ["The learned potential PET-MAD, first guess at the structure, which DFT may not use (6 atoms): 8 s on 4 vCPUs (AMD EPYC).", "Our DFT code, r²SCAN single point, 15 runs: from 6 s (6 atoms, 432 k-points, light settings) to 2.0 min (12 atoms, 256 k-points, spin-polarised, light settings) on 4 vCPUs (AMD EPYC), summing to 13 min.", "Our DFT code, r²SCAN single point (12 atoms, 216 k-points, spin-polarised, light settings): 44 s on 16 vCPUs (AMD EPYC).", "Our DFT code, r²SCAN relaxation (6 atoms, 7×7×7 k-mesh, 4 steps): 21 s on 4 vCPUs (AMD EPYC).", "Our DFT code, r²SCAN single point with band energies (6 atoms, 432 k-points, bands at 72 k-points): 18 s on 4 vCPUs (AMD EPYC).", "Our DFT code, r²SCAN single point with density of states (6 atoms, 6×6×6 k-mesh, 12×12×12 k-mesh for the density of states): 11 s on 4 vCPUs (AMD EPYC).", "Our DFT code, r²SCAN+SOC single point with density of states (6 atoms, 6×6×6 k-mesh, 12×12×12 k-mesh for the density of states): 32 s on 16 vCPUs (AMD EPYC).", "Together these used 75 vCPU-minutes."]}}